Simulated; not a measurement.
{"formula": "Na2Al2O(BO3)2", "space_group": "P-31c", "property": "band gap under pressure", "method": {"name": "r²SCAN, from cells of slightly less and more volume with the shape and atoms relaxed, at 0 K", "program": "dft", "known_error": "In our tests of r²SCAN on nine mostly stiff crystals without moments, the gap's dE/d ln V was on average 1.0 eV from the measured one and its dE/dP 7 meV per GPa, though a soft crystal's error per GPa can be many times that."}, "notes": ["The remaining notes are on the crystal's structure and ground state.", "The gap in r²SCAN is typically 20 to 30% too narrow, by our tests."], "caution": "Some of these results are doubtful; see the notes after them.", "values": {"gap_slope_with_pressure_meV_per_GPa": 39.9, "gap_slope_with_log_volume_eV": -2.69, "least_direct_gap_slope_with_log_volume_eV": -3.06, "hydrostatic_bulk_modulus_GPa": 67.3}, "structure": {"cell": {"a": 4.821, "c": 15.237}, "sites": [["Na", "2a", 0, 0, 0.25], ["Na", "2b", 0, 0, 0], ["Al", "4f", "1/3", "2/3", 0.1372], ["B", "4f", "1/3", "2/3", 0.6021], ["O", "2c", "1/3", "2/3", 0.25], ["O", "12i", 0.0394, 0.3923, 0.6022]], "relaxed_in": "r²SCAN", "starting_structure": "a measured one from the Crystallography Open Database"}, "ground_state": {"method": "r²SCAN", "program": "dft", "energy_above_hull_meV_per_atom": 12, "band_gap_eV": 5.03, "magnetic_order": "none"}, "notes_on_the_results": {"notes": ["With 2% less and more volume (steps of 0.02 in ln V), and the shape and atoms relaxed, the pressure changes by +1.43 and −1.26 GPa, which is a bulk modulus of 67.3 GPa. Each 1% of volume changes a by 0.21% and c by 0.57%.", "The r²SCAN gap changes by +54 meV when squeezed and by −54 meV when stretched, so dE/d ln V is −2.69 eV and dE/dP is 39.9 meV per GPa.", "The least direct gap changes by +62 meV when squeezed and by −61 meV when stretched, so its dE/d ln V is −3.06 eV and its dE/dP is 45.5 meV per GPa.", "Its elastic constants didn't settle whether the structure is mechanically stable, and these results are for it with its symmetry kept."]}, "run_times": {"this_property": ["r²SCAN relaxation in a fixed cell, 5 runs (26 atoms, 147 k-points): from 8 s (2 steps) to 15 s (5 steps) on 16 vCPUs (AMD EPYC), summing to 59 s.", "r²SCAN single point with band energies, 3 runs (26 atoms, 48 k-points, bands at 32 k-points): 7 to 10 s each on 16 vCPUs (AMD EPYC), summing to 25 s.", "Together these used 22 vCPU-minutes."]}}